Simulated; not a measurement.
{"material": "rutile TiO₂ with 1 Mg for Ti and 1 W for Ti in 8 formula units, in the lowest arrangement found, stress-free", "wanted": "its energy against competing phases", "series": ["rutile TiO₂ with 1 Mg for Ti in 8 formula units, made neutral, in the lowest arrangement found, stress-free: what makes it neutral changes", "rutile TiO₂ with n times 1 Mg for Ti and 1 W for Ti, in the lowest arrangement found, stress-free: the share changes", "rutile TiO₂ with 1 M for Ti and 1 W for Ti in 8 formula units, in the lowest arrangement found, stress-free: M changes"], "method": "Plane-wave PAW DFT in VASP 6.6.1 (a patched build, r10), at 0 K and without spin, in a neutral periodic cell, Ti₆MgWO₁₆. It has a cutoff of 600 eV, mostly the GW potentials, a correction for Pulay stress, and 16 k-points, moved a quarter of a step off Γ. The learned potential PET-MAD relaxed all 4 distinct arrangements of the added and missing atoms. It then searched for distortions from 37 shaken starts, and PBEsol relaxed its lowest 3 minima and went on from the lowest. Each functional relaxed the atoms and the lattice itself, and went on downhill wherever a vibration at Γ was unstable, alone or with a strain, whose stiffness was taken from the learned potential. So only distortions with this cell's period were tried. Each other phase has its own search and relaxations, in a cell and on a k-mesh of its own. The α-PbO₂-type cell had no test of its vibrations in DFT. HSE06's energies are for the r²SCAN+rVV10 structures, as PBEsol's on a fine k-mesh plus the hybrid's change from it on a coarse one.", "definitions": "A formula unit is that of the undoped host, TiO₂, with its share of any added or missing atoms. Energies have no zero-point or thermal part, and no surfaces. A cell's framework is the bonds of the cations on Ti's sites, up to 1.3 times each one's mean length. The cell counts as its phase while it keeps most of the ideal framework's bonds, gains few others, and keeps roughly its shape, so it may be tilted, distorted, or rebuilt around a dopant. Coordinations are Hoppe's effective ones.", "known_errors": ["Against measurements, where the first method is judged by marks that were set beforehand.", "The enthalpy from undoped rutile to anatase, brookite and α-PbO₂-type TiO₂, in r²SCAN+rVV10, PBEsol, the LDA and HSE06: 3 changes are off by 169%, 287%, 240% and 305% of their mean size (mark 50%); the sign is right in 0, 0, 0 and 0 of 3 (mark 100%). That misses.", "Every method here puts undoped anatase, brookite and α-PbO₂-type TiO₂ below rutile, though all three are measured to lie above it.", "In four cases, finer k-meshes moved these energies by up to 1.5 meV per formula unit (6% of that difference), and HSE06's by up to 4 meV (1% of that one).", "A doped cell is one arrangement, and not an average over them. So the arrangement, and the cell's shape, can decide the sign of a change, and of a trend with the share.", "The learned potential slightly favours polar forms. Of the first 135 cells that were searched again from another seed, two ended lower, by 1 and 4 meV per formula unit. "], "the anatase phase's energy over the rutile one's, in meV per formula unit": {"r²SCAN+rVV10": -16.8, "PBEsol": -67.8, "LDA": -41.4, "HSE06": -104.1, "methods_agree_on_the_sign": "yes"}, "the α-PbO₂-type phase's energy over the rutile one's, in meV per formula unit": {"r²SCAN+rVV10": -28.0, "PBEsol": -21.4, "LDA": -29.5, "HSE06": -10.5, "methods_agree_on_the_sign": "yes"}, "changes": {"from": "rutile TiO₂, stress-free", "the anatase phase's energy over the rutile one's, in meV per formula unit": {"r²SCAN+rVV10": -12.5, "PBEsol": -5.0, "LDA": -6.8, "HSE06": -12.8, "methods_agree_on_the_sign": "yes"}, "the α-PbO₂-type phase's energy over the rutile one's, in meV per formula unit": {"r²SCAN+rVV10": -1.4, "PBEsol": 1.0, "LDA": -1.0, "HSE06": -4.3, "methods_agree_on_the_sign": "too close to tell"}}, "each_phase_in_r²SCAN+rVV10": {"rutile": {"space_group": "P1", "a_b_c_A": [4.611, 4.611, 2.974], "volume_per_formula_unit_A3": 31.61, "mean_bond_A_and_coordination": {"Ti": [1.942, 5.6], "W": [1.903, 5.7], "Mg": [2.051, 6.0]}, "framework's_bonds": {"ideal": 48, "lost": 0, "new": 0}, "largest_shift_from_an_ideal_site_A": 0.16, "HSE06_gap_eV": 3.44}, "anatase": {"space_group": "P-42m", "a_b_c_A": [3.782, 3.782, 9.644], "volume_per_formula_unit_A3": 34.49, "mean_bond_A_and_coordination": {"Ti": [1.945, 5.9], "Mg": [2.034, 6.0], "W": [1.905, 5.8]}, "framework's_bonds": {"ideal": 48, "lost": 0, "new": 0}, "largest_shift_from_an_ideal_site_A": 0.09, "HSE06_gap_eV": 3.71}, "α-PbO₂-type": {"space_group": "C2", "a_b_c_A": [4.551, 5.544, 4.919], "volume_per_formula_unit_A3": 31.02, "mean_bond_A_and_coordination": {"Mg": [2.058, 5.8], "Ti": [1.937, 5.4], "W": [1.901, 5.7]}, "framework's_bonds": {"ideal": 48, "lost": 0, "new": 0}, "largest_shift_from_an_ideal_site_A": 0.14, "HSE06_gap_eV": 3.91}}, "run_times": ["a search with the learned potential PET-MAD, 3 runs (24 atoms): 105 to 147 s each on 16 vCPUs (AMD EPYC).", "PBEsol relaxation in VASP, 10 runs (24 atoms): 76 to 721 s each on 16 vCPUs (AMD EPYC, Intel Xeon).", "PBEsol forces on displaced atoms in VASP, 13 runs (24 atoms): 683 to 1,328 s each on 16 vCPUs (AMD EPYC, Intel Xeon).", "r²SCAN+rVV10 relaxation in VASP, 4 runs (24 atoms): 391 to 1,868 s each on 16 vCPUs (AMD EPYC, Intel Xeon).", "PBEsol permittivity and Born charges by perturbation theory in VASP, 3 runs (24 atoms): 737 to 1,537 s each on 16 vCPUs (AMD EPYC, Intel Xeon).", "r²SCAN+rVV10 forces on displaced atoms in VASP, 8 runs (24 atoms): 584 to 2,323 s each on 16 vCPUs (AMD EPYC, Intel Xeon).", "r²SCAN+rVV10 relaxation under constant forces in VASP, 6 runs (24 atoms): 630 to 2,159 s each on 16 vCPUs (AMD EPYC, Intel Xeon).", "r²SCAN+rVV10 levels on a fine mesh in VASP (24 atoms): 586 s on 16 vCPUs (AMD EPYC).", "PBEsol relaxation under constant forces in VASP, 2 runs (24 atoms): 477 to 1,020 s each on 16 vCPUs (AMD EPYC).", "PBEsol levels on a fine mesh in VASP, 4 runs (24 atoms): 233 to 401 s each on 16 vCPUs (AMD EPYC, Intel Xeon).", "LDA relaxation in VASP, 3 runs (24 atoms): 83 to 643 s each on 16 vCPUs (AMD EPYC, Intel Xeon).", "LDA forces on displaced atoms in VASP, 5 runs (24 atoms): 105 to 800 s each on 16 vCPUs (AMD EPYC, Intel Xeon).", "LDA permittivity and Born charges by perturbation theory in VASP (24 atoms): 960 s on 16 vCPUs (AMD EPYC).", "LDA relaxation under constant forces in VASP, 2 runs (24 atoms): 366 to 658 s each on 16 vCPUs (AMD EPYC, Intel Xeon).", "LDA levels on a fine mesh in VASP (24 atoms): 219 s on 16 vCPUs (AMD EPYC).", "HSE06 single point in VASP, 3 runs (24 atoms): 769 to 1,040 s each on 32 vCPUs (AMD EPYC, Intel Xeon).", "dielectric-dependent hybrid single point in VASP (24 atoms): 343 s on 32 vCPUs (Intel Xeon).", "a search with the learned potential PET-MAD (24 atoms): 70 s on 32 vCPUs (Intel Xeon)."]}